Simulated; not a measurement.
{"formula": "Mn4GeSe8", "space_group": "R-3m", "property": "electric field gradients and quadrupole couplings", "method": {"name": "r²SCAN", "program": "dft", "known_error": "In our tests on 74 crystals, none a known magnet or with a U, 83 quadrupole couplings lay typically 10% from the measured ones, but small ones can be far off, and in four salts with nearly degenerate d orbitals Fe's Mössbauer splittings were mostly 1.6 to 3 times too large."}, "notes": ["The gradients are for atoms at rest. Vzz is the tensor's principal value of largest size. A coupling is the size of eQVzz/h, for the isotope's tabulated quadrupole moment Q (Stone, IAEA, INDC(NDS)-0833, 2021). A site's number counts its element's sites in the structure's order.", "The gradients are those of the magnetic state, whose order, uneven filling of the orbitals or slight distortion can give a site a gradient or an asymmetry that the structure's symmetry forbids. Where it makes a site's atoms differ, the largest is given. An NQR line leaves out the hyperfine field of that order, which would split it.", "The remaining notes are on the crystal's structure and ground state.", "Without a U, r²SCAN can turn an insulating sulfide or selenide with moments into a metal, as r²SCAN did GaV₄S₈ in our tests, though most such metals had no gap in HSE06 either.", "r²SCAN can give a metal moments that are too large, or that the real one lacks, and can choose the wrong order."], "caution": "Some of these results are doubtful; see the notes after them.", "structure": {"cell": {"a": 7.327, "c": 18.818}, "sites": [["Mn", "3a", 0, 0, 0], ["Mn", "9e", 0.5, 0, 0], ["Ge", "3b", 0, 0, 0.5], ["Se", "6c", 0, 0, 0.2605], ["Se", "18h", 0.1634, 0.8366, 0.5906]], "relaxed_in": "r²SCAN", "starting_structure": "a calculated one from the Alexandria database"}, "values": {"sites": {"Mn1": {"Vzz_1e21_V_per_m2": -0.19, "asymmetry": 0.0, "Vzz_axis": "along c", "isotope": "55Mn", "quadrupole_coupling_size_MHz": 1.48, "highest_NQR_line_MHz": 0.443}, "Mn2": {"Vzz_1e21_V_per_m2": -0.47, "asymmetry": 0.12, "Vzz_axis": "at 28° to its shortest bond (to Se)", "isotope": "55Mn", "quadrupole_coupling_size_MHz": 3.73, "highest_NQR_line_MHz": 1.12}, "Ge": {"Vzz_1e21_V_per_m2": -1.26, "asymmetry": 0.0, "isotope": "73Ge", "quadrupole_coupling_size_MHz": 5.98, "highest_NQR_line_MHz": 0.997}, "Se1": {"Vzz_1e21_V_per_m2": -3.79, "asymmetry": 0.0}, "Se2": {"Vzz_1e21_V_per_m2": 4.54, "asymmetry": 0.43}}}, "ground_state": {"method": "r²SCAN", "program": "dft", "energy_above_hull_meV_per_atom": 57, "magnetic_order": "ferromagnetic"}, "notes_on_the_results": {"notes": ["At Mn1, a coarser mesh of k-points changes the gradient by 14%.", "At Mn2, a coarser mesh of k-points changes the gradient by 7%.", "By Löwdin's projections, Mn1's d orbitals hold 5.39 electrons, and dxy + dx²−y² − (dxz + dyz)/2 − dz² is +0.01, with z along the axis of Vzz; Mn2's d orbitals hold 5.39 electrons, and dxy + dx²−y² − (dxz + dyz)/2 − dz² is 0.00, with z along the axis of Vzz. These counts move charge from anions to cations, so they compare only between sites with like neighbours, and to about 0.03 electron. A positive imbalance makes Vzz more positive, but uneven p orbitals, which aren't counted, often outweigh it.", "At Ge, Se1 and Se2, a coarser mesh of k-points may change the gradient by up to a quarter, or by 0.04 × 10²¹ V/m² where it is small.", "The remaining notes are on the crystal's structure and ground state.", "Another structure of this formula, one built by analogy with a form of GeV₄Se₈, in space group F-43m, lies 7 meV per atom below the crystal.", "The Mn ions lie on a symmetry axis and, by a rough count from the net moment, may have their d level partly filled, and no run started from a Jahn–Teller distortion that alternates from ion to ion. So r²SCAN could have missed a gap that needs such a distortion, or an order of the orbitals or charges."]}, "run_times": {"this_property": ["r²SCAN single point with electric field gradients, 2 runs (13 atoms, spin-polarised): 28 s (7×7×7 k-mesh) and 45 s (9×9×9 k-mesh) on 16 vCPUs (AMD EPYC).", "r²SCAN single point (13 atoms, 7×7×7 k-mesh, spin-polarised): 29 s on 16 vCPUs (AMD EPYC).", "Together these used 27 vCPU-minutes."]}}